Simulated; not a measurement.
{"material": "La₂Sb on Cd₂SeTe(110)", "family": "metallic compounds on III–V and II–VI semiconductors", "design": {"semiconductor": "Cd2SeTe", "face": "(110)", "contact": "La2Sb"}, "name": "La₂Sb on Cd₂SeTe(110)", "semiconductor": "Cd2SeTe", "semiconductor_face": "(110)", "contact": "La2Sb", "contact_structure": "relaxed from COD 2106121", "contact_space_group": "I4/mmm", "spin": "none, so any magnetic order is left out", "terminating_element": null, "segregated_element": null, "method": "Periodic cells of alternating semiconductor and contact, each with two interfaces and its own orientation of the contact, which takes the strain. The learned potential PET-MAD chose each cell's endings and arrangement. Our DFT code then relaxed all but the semiconductor's middle in r²SCAN (PAW, 480 eV). A barrier joins r²SCAN's Fermi level to the bulk's HSE06 band edges through the electrostatic potential in that middle, with spin–orbit coupling in the valence edge. It and the interface energy are means of the cell's two interfaces. The interface energy is against the bulk semiconductor and the strained contact, whose strain energy is the learned potential's, at the chemical potentials given, which are in the middle of any range that is left free, and against the pure element for any added atoms. That with no reservoir has each cell at the potentials that favour it least, of those that the two crystals allow with the difference between the two mixed elements held as given. A relaxation has settled once its forces are under 0.12 eV/Å and the next step promises under 0.03 eV, or once they are under 0.35 eV/Å and two steps have gained under 0.03 eV.", "check_against_measurements": {"summary": "This method failed its comparison with measurements on such contacts. Against 47 published barriers of cleanly laid contacts on III–V crystals, nearly all pure metals and two on an antimony-covered face, it was 0.30 eV off (root mean square), and 0.19 eV too low on average. The difference between two contacts on one crystal was 0.22 eV off, which is worse than the 0.17 eV of predicting none, though the difference between two semiconductors under one metal did beat that. These compounds, the ordered alloys and interface energies are unchecked. So these values are this method's, and aren't known to be a real contact's.", "properties": {}}, "notes": ["every interface is clean and at 0 K; the search lets the outer 3 to 4 Å of each crystal mix, which for a reactive metal can take up most or all of the contact, as that may be only 11 Å thick", "the search is short and can miss the lowest arrangement, and the barriers have no image lowering or band bending", "the k-mesh is shifted to leave out the zone's centre, so states at a band's very edge aren't sampled; a negative barrier means that the Fermi level lies in the band, and its size is rough", "VASP supplied the band edges' small steps from the k-mesh to the true extrema, and the spin–orbit shift", "the two mixed elements' chemical potentials differ as the energies of formation of CdSe and CdTe do, or as nearly as the contact allows", "Cd₂SeTe is an ordered crystal, which stands for the alloy with equal parts", "a parent compound's calculated gap is 0.2 to 0.4 eV too narrow, so this crystal's is probably narrower than the real alloy's", "the comparison with measurements above has no II–VI crystal; in a separate one, electron barriers on ZnS, ZnTe and CdTe were nearly 0.4 eV too low"], "caution": "Some of these results are doubtful; see the notes after them.", "electron_barrier_eV": -0.37, "hole_barrier_eV": 1.47, "hse06_band_gap_eV": 1.1, "interface_energy_J_per_m2": -1.73, "interface_energy_with_no_reservoir_J_per_m2": -0.97, "values_are": "means over the cells", "cells_without_a_result": 0, "barrier_standard_error_eV": 0.14, "barrier_standard_error_is": "from the 0.14 eV by which such a contact's cells usually scatter", "chemical_potentials_against_the_elements_eV": {"Cd": -0.55, "Se": -0.95, "Te": -0.55, "La": -0.81, "Sb": -1.62}, "cells": [{"contact_face": "(001)", "contact_strains_percent": [2.6, -3.9], "area_angstrom2": 85.4, "formula": "Cd31La30Sb12Se20Te17", "electron_barrier_eV": -0.37, "hole_barrier_eV": 1.47, "interface_energy_J_per_m2": -1.73, "rough_electron_barriers_at_the_semiconductors_upper_and_lower_faces_from_the_field_in_its_middle_eV": [-0.27, -0.46], "depth_of_the_deepest_atom_whose_bonding_differs_from_the_bulks_angstrom": 4.3, "k_mesh": [4, 2, 1], "largest_force_eV_per_angstrom": 0.196, "relaxation_settled": true, "thickest_mixed_layer_angstrom": 3.0, "contact_atoms": 42, "contact_atoms_over_3.6_angstrom_from_the_semiconductors": 23, "structure_from_the_learned_potential": {"lattice_angstrom": [[0.0, 6.324, 0.0], [-13.502, 0.0, 0.0], [-2.211, 0.412, 42.05]], "species": ["Sb", "Sb", "Sb", "Sb", "Se", "Cd", "La", "La", "La", "Te", "Se", "Se", "La", "La", "La", "Cd", "Cd", "Se", "Te", "Cd", "Te", "Te", "Cd", "Cd", "Se", "Cd", "Se", "Cd", "Se", "Cd", "Cd", "Te", "Cd", "Te", "Cd", "Te", "Se", "Cd", "Se", "Cd", "Se", "Cd", "Cd", "Te", "Cd", "Te", "Cd", "Te", "Se", "Cd", "Se", "Cd", "Se", "Cd", "Cd", "Te", "Cd", "Te", "Cd", "Te", "Se", "Cd", "Se", "Cd", "Se", "Cd", "Cd", "Te", "Te", "Cd", "Cd", "Te", "La", "La", "Te", "La", "La", "Cd", "Se", "Se", "Se", "Se", "La", "La", "La", "La", "Sb", "Sb", "Sb", "Sb", "La", "La", "La", "La", "La", "La", "La", "La", "Sb", "Sb", "Sb", "Sb", "La", "La", "La", "La", "La", "La", "La", "La"], "cartesian_positions_angstrom": [[-8.1, 3.292, -17.051], [-4.815, 0.168, -16.923], [-1.304, 3.305, -16.695], [-11.6, -0.163, -16.79], [-8.015, 0.38, -14.168], [-1.877, 2.955, -13.908], [-8.452, 3.632, -13.971], [-12.695, 5.043, -13.871], [-5.035, 0.254, -13.798], [-4.918, 3.423, -13.633], [-11.349, 2.308, -13.73], [-1.891, 0.076, -13.681], [-8.966, 0.991, -11.413], [-13.449, 1.808, -11.538], [-2.764, 4.604, -11.188], [-10.348, 4.438, -11.262], [-7.309, 4.352, -10.964], [-13.362, 4.94, -10.914], [-2.37, 1.677, -9.402], [-5.257, 6.593, -10.438], [-6.965, 2.096, -9.151], [-11.229, 1.856, -9.206], [-8.989, 5.615, -8.801], [-13.45, 0.136, -8.533], [-8.965, 4.522, -6.462], [-11.301, 3.278, -6.71], [-4.453, 4.961, -6.94], [-6.486, 3.352, -6.632], [-0.097, 4.669, -6.693], [-2.495, 3.224, -6.772], [-9.002, 6.213, -4.5], [-11.252, 1.58, -4.5], [-4.501, 6.213, -4.5], [-6.751, 1.58, -4.5], [0.0, 6.213, -4.5], [-2.25, 1.58, -4.5], [-9.002, 4.744, -2.25], [-11.252, 3.273, -2.25], [-4.501, 4.744, -2.25], [-6.751, 3.273, -2.25], [0.0, 4.744, -2.25], [-2.25, 3.273, -2.25], [-9.002, 6.213, 0.0], [-11.252, 1.58, 0.0], [-4.501, 6.213, 0.0], [-6.751, 1.58, 0.0], [0.0, 6.213, 0.0], [-2.25, 1.58, 0.0], [-9.002, 4.744, 2.25], [-11.252, 3.273, 2.25], [-4.501, 4.744, 2.25], [-6.751, 3.273, 2.25], [0.0, 4.744, 2.25], [-2.25, 3.273, 2.25], [-9.002, 6.213, 4.5], [-11.252, 1.58, 4.5], [-4.501, 6.213, 4.5], [-6.751, 1.58, 4.5], [0.0, 6.213, 4.5], [-2.25, 1.58, 4.5], [-8.978, 4.76, 6.752], [-11.153, 3.242, 6.775], [-4.593, 4.776, 6.759], [-6.787, 3.193, 6.754], [0.016, 4.688, 6.711], [-2.353, 3.408, 6.589], [-0.199, 6.302, 8.727], [-2.28, 1.936, 8.991], [-11.324, 1.57, 9.118], [-8.072, 5.449, 9.256], [-4.868, 4.72, 9.478], [-6.791, 2.21, 9.481], [-0.041, 2.581, 11.253], [-4.153, 1.059, 11.338], [-0.895, 5.59, 11.552], [-9.489, 0.97, 11.637], [-6.828, 4.129, 12.1], [-3.591, 4.459, 12.347], [-9.71, 4.26, 12.453], [-6.762, 0.9, 12.809], [-2.216, 2.155, 13.29], [-11.81, 1.542, 13.375], [-0.429, 0.506, 15.128], [-10.465, 3.545, 15.26], [-3.633, 3.576, 15.501], [-6.964, 0.457, 15.643], [-0.256, 3.646, 16.335], [-3.683, 0.386, 16.463], [-6.962, 3.616, 16.253], [-10.247, 0.378, 16.413], [-12.144, 5.247, 18.758], [-2.044, 2.093, 18.834], [-5.407, 5.122, 18.892], [-8.73, 2.102, 18.815], [-1.823, 5.198, 18.844], [-5.239, 2.097, 18.895], [-8.534, 5.127, 18.845], [-12.02, 1.987, 18.743], [-0.243, 3.592, 21.416], [-3.615, 0.467, 21.477], [-6.984, 3.635, 21.515], [-10.381, 0.462, 21.359], [-0.26, 0.434, 22.099], [-3.602, 3.644, 22.165], [-6.986, 0.49, 22.028], [-10.38, 3.635, 21.929], [-0.172, 3.42, 24.976], [-3.724, 0.551, 25.148], [-6.964, 3.742, 25.046], [-10.394, 0.536, 24.923]]}, "structure_relaxed_in_r2scan": {"lattice_angstrom": [[0.0, 6.324, 0.0], [-13.502, 0.0, 0.0], [-2.114, 0.5, 42.078]], "species": ["Sb", "Sb", "Sb", "Sb", "Se", "Cd", "La", "La", "La", "Te", "Se", "Se", "La", "La", "La", "Cd", "Cd", "Se", "Te", "Cd", "Te", "Te", "Cd", "Cd", "Se", "Cd", "Se", "Cd", "Se", "Cd", "Cd", "Te", "Cd", "Te", "Cd", "Te", "Se", "Cd", "Se", "Cd", "Se", "Cd", "Cd", "Te", "Cd", "Te", "Cd", "Te", "Se", "Cd", "Se", "Cd", "Se", "Cd", "Cd", "Te", "Cd", "Te", "Cd", "Te", "Se", "Cd", "Se", "Cd", "Se", "Cd", "Cd", "Te", "Te", "Cd", "Cd", "Te", "La", "La", "Te", "La", "La", "Cd", "Se", "Se", "Se", "Se", "La", "La", "La", "La", "Sb", "Sb", "Sb", "Sb", "La", "La", "La", "La", "La", "La", "La", "La", "Sb", "Sb", "Sb", "Sb", "La", "La", "La", "La", "La", "La", "La", "La"], "cartesian_positions_angstrom": [[-8.244, 3.198, -17.057], [-4.881, 0.052, -16.846], [-1.508, 3.135, -16.83], [-11.686, -0.26, -16.813], [-8.105, 0.353, -14.168], [-1.725, 3.077, -14.012], [-8.406, 3.559, -13.997], [-12.371, 5.306, -13.713], [-5.127, 0.165, -13.68], [-4.972, 3.336, -13.554], [-11.317, 2.347, -13.719], [-1.834, 0.1, -13.66], [-9.06, 0.985, -11.462], [-13.39, 1.827, -11.522], [-2.613, 4.542, -11.208], [-10.23, 4.38, -11.166], [-7.226, 4.359, -10.972], [-13.277, 4.937, -10.86], [-2.374, 1.686, -9.353], [-5.15, 6.323, -10.149], [-6.921, 2.023, -9.22], [-11.223, 1.896, -9.174], [-8.946, 5.684, -8.8], [-13.456, 0.15, -8.541], [-8.957, 4.54, -6.471], [-11.301, 3.315, -6.711], [-4.481, 4.951, -6.913], [-6.517, 3.304, -6.712], [-0.107, 4.681, -6.669], [-2.487, 3.231, -6.807], [-9.002, 6.213, -4.5], [-11.252, 1.58, -4.5], [-4.501, 6.213, -4.5], [-6.751, 1.58, -4.5], [0.0, 6.213, -4.5], [-2.25, 1.58, -4.5], [-9.002, 4.744, -2.25], [-11.252, 3.273, -2.25], [-4.501, 4.744, -2.25], [-6.751, 3.273, -2.25], [0.0, 4.744, -2.25], [-2.25, 3.273, -2.25], [-9.002, 6.213, 0.0], [-11.252, 1.58, 0.0], [-4.501, 6.213, 0.0], [-6.751, 1.58, 0.0], [0.0, 6.213, 0.0], [-2.25, 1.58, 0.0], [-9.002, 4.744, 2.25], [-11.252, 3.273, 2.25], [-4.501, 4.744, 2.25], [-6.751, 3.273, 2.25], [0.0, 4.744, 2.25], [-2.25, 3.273, 2.25], [-9.002, 6.213, 4.5], [-11.252, 1.58, 4.5], [-4.501, 6.213, 4.5], [-6.751, 1.58, 4.5], [0.0, 6.213, 4.5], [-2.25, 1.58, 4.5], [-8.978, 4.785, 6.755], [-11.131, 3.24, 6.802], [-4.592, 4.774, 6.73], [-6.802, 3.205, 6.764], [0.026, 4.661, 6.665], [-2.354, 3.412, 6.621], [-0.2, 6.24, 8.723], [-2.303, 1.849, 8.944], [-11.319, 1.511, 9.07], [-7.986, 5.434, 9.276], [-4.992, 4.778, 9.454], [-6.822, 2.184, 9.461], [-0.072, 2.49, 11.242], [-4.166, 1.057, 11.343], [-0.875, 5.528, 11.516], [-9.468, 0.999, 11.614], [-6.837, 4.162, 12.118], [-3.578, 4.37, 12.207], [-9.733, 4.288, 12.394], [-6.774, 0.938, 12.826], [-2.197, 2.119, 13.29], [-11.783, 1.511, 13.351], [-0.381, 0.542, 15.18], [-10.476, 3.575, 15.221], [-3.616, 3.613, 15.462], [-6.969, 0.476, 15.714], [-0.261, 3.721, 16.299], [-3.651, 0.436, 16.548], [-6.992, 3.641, 16.179], [-10.313, 0.405, 16.513], [-12.05, 5.032, 18.855], [-1.833, 2.156, 18.805], [-5.433, 5.101, 18.843], [-8.795, 2.262, 18.798], [-1.838, 5.13, 18.902], [-5.353, 2.179, 18.894], [-8.393, 5.181, 18.848], [-12.275, 2.057, 18.72], [-0.248, 3.57, 21.461], [-3.607, 0.473, 21.392], [-6.981, 3.66, 21.532], [-10.368, 0.477, 21.298], [-0.226, 0.414, 22.096], [-3.613, 3.624, 22.104], [-6.973, 0.501, 22.059], [-10.373, 3.626, 21.953], [-0.195, 3.415, 25.148], [-3.662, 0.477, 25.243], [-7.012, 3.718, 25.069], [-10.354, 0.533, 24.953]]}}], "notes_on_the_results": {"notes": ["in cell 1 the two interfaces together are rich in the semiconductor's anions, as the search could choose among a face's endings and add atoms; a real contact with fewer to draw on could have another barrier", "at electron barriers under 0.14 eV the Fermi level is inside r²SCAN's own conduction band, whose electrons may hold the barrier up", "in its cell the two crystals have mixed, so the interface isn't abrupt: the barrier there is that of the mixed layer found, and not of the contact's own crystal and face, and the interface energy includes the heat of that reaction, as far as this thin cell and short search let it go", "the search could add or remove atoms at the chemical potentials given, as if from a reservoir, and the interface energy includes what that gained; had the two crystals been their only source, with pure elements left over or the alloy's proportions shifted, the same cells would give −0.97 J/m², or less if those elements reacted in turn"]}, "run_times": ["structure search with the learned potential PET-MAD (110 atoms): 487 s on 16 vCPUs (Intel Xeon).", "r²SCAN relaxation in our DFT code (110 atoms): 459 s on 16 vCPUs (AMD EPYC).", "r²SCAN single point in our DFT code (110 atoms): 857 s on 16 vCPUs (AMD EPYC)."]}